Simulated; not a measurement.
{"formula": "Ni2VAl", "space_group": "P4/mmm", "property": "magnetic ground state among collinear orders", "method": {"name": "r²SCAN", "program": "dft", "known_error": "On metals of V to Ni other than oxides and halides in our tests, it told rightly whether a magnet has a net moment or is an antiferromagnet in 82 of 96, made strong magnets' net moments 14% too large on average, and gave moments to 13 of 22 that have no magnetic order. Its competing phases and elements may have used any of our builds. Put on one zero, their energies agreed within 0.13 meV per atom in nine of ten, but about one magnetic run in fifty ended in another state."}, "notes": ["The moments are spins alone, and a site's is that within a sphere whose radius is about 0.4 of its atom's shortest bond.", "The polarisation is averaged over about 0.1 eV.", "Moments that are too large can reverse the polarisation's sign, as they do in iron.", "In our tests r²SCAN made most magnetic metals' net moments too large, a few by over half. A weak moment can be several times too large, and even a large one may not be real."], "caution": "Some of these results are doubtful; see the notes after them.", "values": {"magnetic_order": "ferromagnetic", "kind_of_order_is_decided_in_this_method": true, "net_moment_μB_per_formula_unit": 2.23, "magnetisation_T": 0.54, "site_moments_μB": {"Ni": 0.45, "V": 1.23}, "spin_polarisation_at_fermi_level_percent": 37, "list_of_orders": [{"order": "parallel spins", "energy_meV_per_magnetic_atom": 0}, {"order": "spins opposed in none of the V–V pairs at 2.71 Å, all of the Ni–Ni pairs at 3.09 Å and all of the V–V pairs at 6.51 Å", "energy_meV_per_magnetic_atom": 15.7}, {"order": "spins opposed in all of the V–V pairs at 2.71 Å and none at 6.51 Å (no moment on Ni)", "energy_meV_per_magnetic_atom": 32}]}, "structure": {"cell": {"a": 2.711, "c": 6.51}, "sites": [["Ni", "2g", 0, 0, 0.2622], ["V", "1c", 0.5, 0.5, 0], ["Al", "1d", 0.5, 0.5, 0.5]], "relaxed_in": "r²SCAN", "starting_structure": "a calculated one from the Alexandria database"}, "ground_state": {"method": "r²SCAN", "program": "dft", "energy_above_hull_meV_per_atom": 41}, "notes_on_the_results": {"notes": ["By their coarse meshes of k-points, the list's energies can be several meV off.", "This is the lowest state found from 14 collinear starts. The list's distances and energies, per V, are from rougher runs with fewer k-points, on the structure relaxed from parallel spins. With the two compared states relaxed and with the full k-points, the best other state lies 12.1 meV per V higher. The list leaves out further states, from +42 up."]}}